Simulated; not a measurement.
{"step": "HfCpNCl* + H* → HfCpN* + HCl*", "abbreviations": {"Cp": "cyclopentadienyl, C5H5"}, "face": "HfN(100)", "about": "Part of a network of reactions for the thermal atomic layer deposition of HfN on itself. The slab was cut from the crystal at rev-vdW-DF2's lattice (a = 4.529 Å), and is 6.9 Å thick, with its lowest 50% of atoms held and Hf and N outermost. In rev-vdW-DF2 it had the lowest surface energy of 6 endings with the film's own formula, of 6 low-index faces that aren't polar, each in its smallest cell. In rev-vdW-DF2's tests of this slab with Cl, CO and an adatom, a finer k-mesh than the energies' moved an energy of adsorption by up to 0.02 eV (1.1%), a wider cell (where the site was the same) by 0.01 eV (0.6%), and more held layers by 0.07 eV (3.0%), where the percentages are of those energies' mean size. Its low work function can bring the program's warning of density in the vacuum, but 7.5 Å more vacuum moved the energies of NH₃, NH₂ and Br by at most 0.001 eV (0.1% of their binding). Vibrations are taken on a rigid slab, so by the reduced mass the stretch of a bond to one of its N, other than H's, can be a quarter or more too low.", "method": "Plane-wave PAW DFT in our DFT code. rev-vdW-DF2 made the structures and vibrations, from starts that learned potentials proposed, and r²SCAN+rVV10, optB88-vdW and RPBE are single points on those structures. optB88-vdW is close kin to rev-vdW-DF2, so their agreement shows little, and RPBE has no dispersion, so it binds large fragments too weakly. A star marks what is adsorbed. Each fragment is alone in its cell on a clean face, where a film that grows is crowded and rough. Energies are electronic, with no zero-point energy unless they say so. The slab is Hf40N40, with its lowest 40 atoms held, in a cell of 1.03 nm² by 25 Å, with a dipole correction. Its k-mesh is 2×2 shifted for structures and 3×3 for energies, which are extrapolated from a Gaussian smearing of 0.2 eV. Each energy had a search for lower electronic states. rev-vdW-DF2's also tested for a magnet, and the other methods have spin only where it found one. Wavenumbers are with the slab held still, so by the reduced mass the stretch of a bond to one of its atoms is too low, by up to about half where that atom is much the lighter. Reactants and products are each at their lowest found, and apart, from runs that aren't among those timed here. Atoms count as bonded within 1.22 times the sum of their covalent radii plus 0.1 Å, and hollows of different stacking aren't told apart.", "search": "The learned potential PET-MAD began 36 scans and 80 guesses with the bonds half made, and refined the lowest. Another learned potential climbed from 32 copies of the lowest tops. DFT tried 1 of the lowest paths, and a lower one may exist. Moves between sites and conformers are taken to be faster than the step. One calculator jumped between all these structures, which is the likely cause of any warning on its trajectory's energy.", "known_errors": ["Against 15 barriers of small molecules on Ru, Rh, Ir and NiAl, derived from measurements (three are those of functionals that match molecular beams, one of them RPBE), the mean absolute error was 0.41 eV (46% of the mean size) in rev-vdW-DF2, 0.50 (55%) in r²SCAN+rVV10, 0.35 (39%) in optB88-vdW and 0.16 (18%) in RPBE. On average rev-vdW-DF2 put the 7 from the gas 0.56 eV (77%) too low, the 5 splittings on the surface 0.29 eV (31%) too low and the 3 recombinations 0.28 eV (22%) too high. In rev-vdW-DF2, 29 differences between them of over 0.2 eV (0.87 on average) were 58% off, and 86% had the right sign. So rev-vdW-DF2 missed our pass mark (0.2 eV and 25%, with differences under 50% off and 85% right in sign). RPBE met it. Trends between faces are barely tested. No measured case had a halogen, a precursor or a large ligand, or was on Mo or a silicide.", "In all 26 whole reactions that were checked against tabulated enthalpies (of metal halides, carbonyls and RuO₄), all four methods put the way from the gaseous precursor to the film too far uphill, by a mean 1.6 to 1.9 eV a molecule (47% to 57% of the mean size). Their spread doesn't show this error, and how it's shared among the steps is unknown.", "A random 162 steps were searched again on PET-MAD alone, about three times as hard and from another seed. In rev-vdW-DF2 its top was over 0.1 eV lower (about 14% of a typical barrier) in 24, and that much higher in 11. Only 10 of the lower ones were converged saddles that lead to the products, and those were at most 0.5 eV lower.", "As a test of the program alone, VASP made r²SCAN+rVV10 single points on the same structures for 1099 steps of smaller fragments without spin. Its barriers differed from our DFT code's by a mean 0.004 eV (0.6% of their mean size), and by at most 0.03."], "outcome": "On the lowest proposed path DFT couldn't converge this step's saddle, so the barrier is only an estimate, which may be too high or too low. The top is no stationary point: DFT relaxed it with its reacting coordinates held where PET-MAD's path was highest, and with springs on any other bond within the adsorbate that was about to part. ", "in_rev-vdW-DF2": {"apart": {"HfCpNCl*": "Hf to 4 Hf and 1 N; Cl to 1 Hf; N to 1 Hf", "H*": "H to 1 Hf", "HfCpN*": "Hf to 4 Hf and 1 N; C to 1 Hf; N to 1 Hf"}, "at_the_top": {"bonds_to_the_slab_Å": {"Hf1–N(s)": [2.24], "Hf1–Hf(s)": [3.03, 3.09, 3.44, 3.58], "C10–Hf(s)": [2.83], "N13–Hf(s)": [2.0]}, "own_bonds_Å": {"Hf1–C2": 2.67, "Hf1–C4": 2.56, "C2–C4": 1.42, "Hf1–C6": 2.49, "C4–C6": 1.43, "Hf1–C8": 2.57, "C6–C8": 1.42, "Hf1–C10": 2.67, "C2–C10": 1.42, "C8–C10": 1.43, "Hf1–Cl12": 2.61, "Hf1–N13": 1.92, "Cl12–H14": 1.45}, "bader_charge_e": -0.51, "bader_charges_e": {"Hf1": 1.71, "C2": -0.12, "C4": -0.15, "C6": -0.16, "C8": -0.19, "C10": -0.24, "Cl12": -0.33, "N13": -1.41}, "work_function_eV": {"clean": 2.87, "with_it": 3.05}, "d_band_centre_of_the_bonded_atoms_when_clean_eV": 1.44, "largest_move_of_a_slab_atom_Å": 0.35, "wavenumbers_cm-1": "29 46 59 70 78 104 118 124 176 211 212 245 263 577 587 594 670 708 741 760 764 784 818 825 860 876 979 995 1036 1052 1106 1230 1298 1336 1349 1408 1412 2989 3117 3131 3139 3149"}}, "notes": ["HCl* has no energy, as it relaxed to Cl* + H*."], "run_times": ["a search for a fragment's poses with the learned potential PET-MAD (93 atoms): 676 s on 16 vCPUs (AMD EPYC).", "a search for a step's saddles with the learned potential PET-MAD (94 atoms): 4,341 s on 16 vCPUs (Intel Xeon).", "rev-vdW-DF2 search for a saddle and its ends in our DFT code, with the learned potential PET-MAD choosing the steps (94 atoms): 3,187 s on 16 vCPUs (Intel Xeon).", "rev-vdW-DF2 relaxation of a slab in our DFT code (80 atoms): 41 s on 16 vCPUs (AMD EPYC).", "rev-vdW-DF2 single point on a slab in our DFT code, with a search for lower electronic states, 3 runs (80 to 94 atoms): 50 to 866 s each on 16 vCPUs (AMD EPYC, Intel Xeon).", "r²SCAN+rVV10 single point on a slab in our DFT code, with a search for lower electronic states, 2 runs (80 to 94 atoms): 185 to 645 s each on 16 vCPUs (AMD EPYC, Intel Xeon).", "optB88-vdW single point on a slab in our DFT code, with a search for lower electronic states, 2 runs (80 to 94 atoms): 68 to 92 s each on 16 vCPUs (AMD EPYC).", "RPBE single point on a slab in our DFT code, with a search for lower electronic states, 2 runs (80 to 94 atoms): 60 to 245 s each on 16 vCPUs (AMD EPYC, Intel Xeon).", "searches for saddles and their ends with a learned potential, and not DFT (94 atoms): 72 s on one shared H100.", "rev-vdW-DF2 force constants of an adsorbate by finite differences in our DFT code, 3 runs (94 atoms): 1,024 to 2,689 s each on 16 vCPUs (AMD EPYC)."]}